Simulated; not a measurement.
{"formula": "C7H14ClNO2", "space_group": "P2_1/m", "property": "band gap", "method": {"name": "HSE06, without phonons or spin–orbit coupling, but for the values that name the coupling", "program": "dft", "known_error": "In our tests on crystals of molecules or rare-gas atoms, HSE06's gap was 2 to 4.6 eV narrower than our G₀W₀'s and 3.8 narrower than one measured band gap, though 0.3 above one edge of absorption."}, "notes": ["Coordinates of k are in the reciprocal axes of the conventional cell."], "structure": {"cell": {"a": 7.083, "b": 6.286, "c": 9.316, "beta": 95.53}, "sites": [["C", "2e", 0.0688, 0.25, 0.171], ["C", "2e", 0.6205, 0.25, 0.4567], ["C", "2e", 0.7173, 0.25, 0.3175], ["C", "4f", 0.0532, 0.5507, 0.8263], ["C", "4f", 0.1631, 0.5487, 0.6935], ["H", "2e", 0.1725, 0.25, 0.2665], ["H", "2e", 0.1473, 0.25, 0.0755], ["H", "2e", 0.6096, 0.25, 0.096], ["H", "2e", 0.6797, 0.25, 0.6611], ["H", "4f", 0.0357, 0.591, 0.1746], ["H", "4f", 0.063, 0.5435, 0.5969], ["H", "4f", 0.1505, 0.5421, 0.9251], ["H", "4f", 0.2549, 0.0904, 0.6912], ["H", "4f", 0.4775, 0.1156, 0.2011], ["O", "2e", 0.4494, 0.25, 0.4593], ["O", "2e", 0.7459, 0.25, 0.5712], ["N", "2e", 0.5601, 0.25, 0.197], ["Cl", "2e", 0.5815, 0.25, 0.8569]], "relaxed_in": "r²SCAN+rVV10", "starting_structure": "a measured one from the Crystallography Open Database"}, "values": {"band_gap_eV": 6.69, "gap_type": "direct", "valence_top_at": "zone-boundary point k = (0.5, 0, 0)", "conduction_bottom_at": "zone-boundary point k = (0.5, 0, 0)", "least_direct_gap_eV": 6.69, "band_gap_with_spin_orbit_eV": 6.69}, "ground_state": {"method": "r²SCAN+rVV10", "program": "dft", "energy_above_hull_meV_per_atom": 93, "band_gap_eV": 5.47, "magnetic_order": "none"}, "notes_on_the_results": {"notes": ["The valence bands are as high at the zone-boundary point k = (0, 0.5, 0), to within 0.01 eV.", "The conduction bands are as low at the zone-boundary point k = (0, 0, 0.5), to within 0.01 eV.", "Spin–orbit coupling doesn't change the gap in r²SCAN on this structure, and so is taken not to change HSE06's.", "The remaining notes are on the crystal's structure and ground state.", "Its volume ends 6% smaller than in the measured structure from which it began. The calculation leaves out thermal and zero-point expansion."]}, "run_times": {"this_property": ["HSE06 single point with band energies (50 atoms, 18 k-points, bands at 7 k-points): 16 s on 16 vCPUs (AMD EPYC).", "r²SCAN single point (50 atoms, 24 k-points): 22 s on 4 vCPUs (Intel Xeon).", "r²SCAN single point (50 atoms, 96 k-points): 7 s on 16 vCPUs (AMD EPYC).", "r²SCAN single point with band energies, 3 runs (50 atoms, 24 k-points): from 4 s (bands at 10 k-points) to 10 s (bands at 54 k-points) on 16 vCPUs (AMD EPYC), summing to 23 s.", "r²SCAN+SOC single point with band energies (50 atoms, 24 k-points, with a search for the band edges over many further k-points): 12 s on 16 vCPUs (Intel Xeon).", "Together these used 17 vCPU-minutes.", "Of these, the runs added for a study of the band edges with spin–orbit coupling (methods run: r²SCAN, r²SCAN+SOC) used 13 vCPU-minutes.", "A calculation may also rest on runs that weren't added for it."]}}